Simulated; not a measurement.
{"formula": "AlNbO4", "space_group": "C2/m", "property": "point defect", "of": {"defect": "Tb on Nb's site"}, "method": {"name": "r²SCAN supercell at one k-point, searched from several starting structures in PBEsol, relaxed in VASP, given its energies by single points in our DFT code, corrected for its size, and set against HSE06's band edges, with the 4f electrons of Tb held in the core, as many as Tb³⁺ has", "program": "VASP 6.6.1 for the supercells' structures, with our DFT code for their energies, our DFT code for the band edges and the permittivity, and pydefect 0.10.1 for the correction", "known_error": "This sort of defect wasn't checked systematically, but donors' levels deeper than 0.1 eV were 0.4 eV from measured ones on average, and anion vacancies' 0.6 eV; any level at which the 4f shell of Tb gains or loses an electron is missing, and so is any charge that needs one; formation energies were 0.5 eV off for Schottky and Frenkel pairs, nearly all in halides, and a like calculation of neutral oxygen vacancies was 0.8 eV off. All those tests but the oxygen vacancies' had VASP's energies for the supercells, and not our DFT code's. The cells weren't relaxed again in our DFT code, which would usually change the energies only slightly."}, "notes": ["Charges from +2 to −2 were calculated, in a supercell of 96 atoms whose images lie 10.0 Å apart. There, at one mean-value k-point, away from Γ, VASP relaxed 16 defect structures with PBEsol, and then, with r²SCAN, the best at each charge that the defect held. A relaxation stops, often at its first step in the second functional, once it is predicted to gain under 4 meV more in the first or 8 meV in the second, and that gain is counted. One that runs out of steps may have up to 50 meV left. The size correction (after Kumagai and Oba) uses a static permittivity of 8.0 to 14.4 by axis.", "The 4f electrons of Tb are held in the core, so any band edge, level or trapping that they would bring is left out.", "O₂ is taken as no richer than at 1000 K and 1 bar, and all else is at 0 K.", "The remaining notes are on the crystal's structure and ground state.", "A crystal with this formula and space group has been made, but this one began from another, predicted structure, and needn't have the same arrangement of atoms.", "In a wide-gap oxide of Ti, V, Nb, Ta, Mo or W, the gap in r²SCAN is typically 0 to 15% below the measured edge of absorption, by our tests."], "caution": "Some of these results are doubtful; see the notes after them.", "structure": {"cell": {"a": 11.828, "b": 3.769, "c": 6.611, "beta": 105.91}, "sites": [["Al", "4i", 0.0994, 0, 0.1814], ["Nb", "4i", 0.1905, 0, 0.7521], ["O", "4i", 0.0624, 0, 0.8778], ["O", "4i", 0.1291, 0, 0.4748], ["O", "4i", 0.2659, 0, 0.1721], ["O", "4i", 0.3651, 0, 0.8056]], "relaxed_in": "r²SCAN", "starting_structure": "a calculated one from the Materials Project"}, "values": {"host_band_gap_eV": 4.67, "stable_charges": [0, -1, -2], "further_charges_may_be_stable": true, "transition_levels": [{"charges": "0/-1", "above_valence_band_eV": 2.33, "below_conduction_band_eV": 2.34}, {"charges": "-1/-2", "above_valence_band_eV": 2.67, "below_conduction_band_eV": 2.01}], "formation_energy_with_fermi_level_at_valence_band_top_eV": {"0": 4.39, "-1": 6.72, "-2": 9.38}, "formation_energy_with_fermi_level_in_mid_gap_eV": 4.38, "growth_for_these_energies": {"favours_the_defect": "most", "chemical_potentials_from_elements_at_0_K_eV": {"Tb": -9.1, "Nb": -7.36}, "in_equilibrium_with": ["the phases into which the crystal would decompose, in its place", "O₂ gas at 1000 K and 1 bar", "solid Nb₂O₅ from the Materials Project", "solid TbNbO₄ from the Materials Project"]}, "unpaired_electrons_outside_4f_shells": {"0": 0, "-1": 1, "-2": 0}}, "ground_state": {"method": "r²SCAN", "program": "our DFT code", "energy_above_hull_meV_per_atom": 51, "magnetic_order": "none"}, "notes_on_the_results": {"notes": ["Aligned by the mean electrostatic potential, HSE06's valence-band top lies 0.77 eV below r²SCAN's, and its conduction-band bottom 0.38 eV above r²SCAN's, whose gap is 3.52 eV with the supercell's settings. Unless it is said below, a deep level stays put while those edges move, so its depth changes by that edge's shift.", "The formation energies and levels are from single points in our DFT code with r²SCAN, at the same k-point, on the structures that VASP relaxed: the perfect cell's and the defect's at charges of +2, +1, 0, −1 and −2. The elements' energies are our DFT code's too, as the chemical potentials are. The structures, the spins, the orbitals that decide which states count and the relaxation that follows a capture are VASP's. So are r²SCAN's own gap and band edges above. Our DFT code holds the 4f electrons of Tb in the core too, with an f projector that was set by agreement with VASP.", "At a charge of −2, it has 5 O at 1.98 to 2.28 Å, where Nb had 5 O at 1.78 to 2.00 Å. At a charge of −1, with one unpaired electron and 86% of the atoms' spin on two O, it has 5 O at 2.11 to 2.23 Å, where Nb had 5 O at 1.78 to 2.00 Å, and one O atom has moved 1.0 Å off its site. At a charge of 0, it has 5 O at 2.09 to 2.26 Å, where Nb had 5 O at 1.78 to 2.00 Å, and lies 0.3 Å off the site, and one O atom has moved 1.1 Å away from the defect's site, and two O have formed a bond of 1.49 Å. At a charge of +1, with one unpaired electron and 83% of the atoms' spin on one O, it has 5 O at 2.06 to 2.43 Å, where Nb had 5 O at 1.78 to 2.00 Å, and lies 0.4 Å off the site, and one O atom has moved 1.1 Å away from the defect's site, and two O have formed a bond of 1.49 Å. At a charge of +2, with two unpaired electrons and 73% of the atoms' spin on two O, it has 5 O at 2.09 to 2.40 Å, where Nb had 5 O at 1.78 to 2.00 Å, and lies 0.4 Å off the site, and one O atom has moved 1.1 Å away from the defect's site, and two O have formed a bond of 1.48 Å.", "The competing phases have Tb only as trivalent, so a real phase with another valence could raise the defect's least cost. These energies put the crystal 24 meV per atom above its competing phases of other formulas, which is within the functional's error, so it is taken as level with them, which narrows the chemical potentials' range or fixes them.", "At a charge of 0 the defect can capture an electron from the conduction-band bottom, which frees 2.34 eV. Its luminescence isn't settled, since with the atoms held the charge of −1 didn't stay on the defect, so these numbers are only for information. The atoms then move, by 4.7 amu^½ Å in mass-weighted distance, and give 2.26 eV to phonons, so the emission peaks at 0.09 eV. Of that relaxation, 0.11 eV is the correction for the cell's size, mostly for the ions' polarisation beyond it. The motion and its forces are only those within the cell. By the forces that set off that motion, the phonons' mean energy is 12 meV, and so the Huang–Rhys factor is 184. That makes the band 0.39 eV wide at half its height in the cold, and 0.81 eV at 300 K. The two states' parabolas cross 0.00 eV up, which is the classical barrier to capture without light. Any error in HSE06's gap passes into these energies.", "At a charge of +2 the last hole lies on the host, is repelled by the defect, and is bound by less than the valence-band top moves from r²SCAN to HSE06, so that charge isn't counted. At a charge of +1, but for the move of the valence-band top to HSE06's, holes are bound hardly more deeply than in the perfect crystal, if at all, and may lie on the host. So that charge isn't counted. Whether a charge more positive than 0 is stable isn't known, since that turns on an energy that this method can't give.", "These numbers aren't settled, and are only for information. With the Fermi level at the valence-band top, the formation energy came out at 2.53 eV at a charge of +2 and 3.01 eV at +1. Counted from the valence-band top, the runs put the level (+2/+1) at 0.48 eV and the level (+1/0) at 1.37 eV.", "Each charge's spin was chosen at a k-point that splits degenerate levels, and in PBEsol unless another came close there, so a higher one may be the true one. This Tb has no valence electron left to give once the defect's charge is −2, so at 0 the further holes are on the host's atoms. Only the nearest neighbours are listed, so longer bonds may be left out. In such a compound of Nb, HSE06's gap may be too wide as well as too narrow, and the levels' depths err with it. The edges' error also passes into the formation energies of charged states, and of those with a shallow or localised carrier.", "The remaining notes are on the crystal's structure and ground state.", "The crystal lies 51 meV per atom above another structure of this formula, one from the Materials Project in space group C2/m too but with its atoms arranged differently."]}, "run_times": {"this_property": ["Our DFT code, r²SCAN single point (12 atoms, 72 k-points): 9 s on 4 vCPUs (AMD EPYC).", "Our DFT code, HSE06 single point with band energies (12 atoms, 36 k-points, bands at 4 k-points): 29 s on 16 vCPUs (AMD EPYC).", "Our DFT code, r²SCAN single point with band energies (12 atoms, 128 k-points, bands at 4 k-points): 12 s on 4 vCPUs (AMD EPYC).", "Our DFT code, r²SCAN DFPT Γ-point phonons, permittivity and Born charges with their ground state (12 atoms, 72 k-points, further k-points of its own for the field's response): 18 s on 16 vCPUs (AMD EPYC).", "pydefect, finite-size charge corrections, 19 runs: 2 to 3 s each on 4 vCPUs, summing to 44 s.", "Our DFT code, r²SCAN single point, 5 runs (96 atoms, 1 k-point): from 14 s (charged cell) to 22 s (spin-polarised, charged cell) on 16 vCPUs (Intel Xeon), summing to 90 s.", "Our DFT code, r²SCAN single point (96 atoms, 1 k-point): 18 s on 4 vCPUs (Intel Xeon).", "Its runs, timed or not, include those on the perfect crystal, and any on an element, but not those behind its hull of competing phases."]}}